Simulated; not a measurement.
{"material": "amorphous SiO₂/largely crystalline HfO₂ with an oxide layer of 75% Nb and 25% Mg", "family": "dipole layers between amorphous silica and largely crystalline hafnia", "design": {"dopant": "Mg", "codopant": "Nb", "share": 75}, "added_cations_1e14_per_cm2": {"Mg": 1.81, "Nb": 5.44}, "method": "Learned potentials made this structure. NEP89 quenched the two films, and PET-MAD relaxed them, and then, with every mass set to 25 u, melted the middle of the stack at 5000 K, held it at 3200 K for 4.5 ps, cooled it to 1400 K in 9 ps and then to 100 K, and relaxed it. r²SCAN at 500 eV (PAW, Γ point, dipole correction) then relaxed it for up to 12 steps, towards 0.12 eV/Å. Atoms tagged 0 stayed where the potentials put them, and those tagged 2 moved as one body. The undoped stacks' and crystalline oxides' values were calculated beforehand in the DFT code, with the same PAW files. A threshold shift is the vacuum step of a blank, which is the same stack with a layer of HfO₂, less this stack's.", "check_against_measurements": "This method missed its check: for six elements, differences between mean shifts were 0.32 V off, where 0.25 was allowed and predicting no change gives 0.44. That supports a large change's direction, and not its size. The other quantities are unchecked. No measured shift was compared for Nb.", "limits": "There is no silicon channel, gate metal or fixed charge, and the layer was put at the interface by hand. The potentials have no explicit long-range electrostatics. PET-MAD's energies favour large dipoles more than r²SCAN's do, so it probably exaggerates differences between layers. The slab's free faces can set its gap. The melt's height is fixed by an assumed volume for each oxide, which the added thickness mostly repeats.", "note": "This is one small glass. Its step scatters from glass to glass by 0.6 to 1.2 V, depending on the layer, so only the mean of many is a prediction. A state's shares are as the DFT code divides it among the atoms, and another division would give other shares.", "zero_of_the_shifts": "The blank only adds HfO₂ to HfO₂, which should shift nothing, yet its vacuum step lies 0.26 ± 0.05 V from that of the stack with no layer, for an unknown cause. So the zero of these shifts is unsure by about that much, and those from the blank were mostly more negative than the measured ones. This layer's mean shift is negative from the blank and positive from the stack with no layer, so the calculation doesn't show which way it moves a threshold.", "threshold_shift_of_all_cells_V": {"mean": -0.23, "standard_error": 0.07, "cells": 128, "mean_from_the_stack_with_no_layer": 0.035}, "r2SCAN": {"vacuum_step_hafnia_less_silica_eV": 0.326, "slab_gap_eV": 2.546, "highest_filled_state_shares": {"Si": 0.0, "O": 0.95, "Hf": 0.04, "Mg": 0.0, "Nb": 0.0}, "lowest_empty_state_shares": {"Si": 0.5, "O": 0.5, "Hf": 0.0, "Mg": 0.0, "Nb": 0.0}, "threshold_shift_V": -2.178, "largest_force_left_eV_per_angstrom": 0.096, "dopants": {"Mg": {"effective_coordination_number": 4.94, "oxygen_bond_angstrom": 2.056, "share_of_its_oxygens_on_Si": 0.09, "share_of_its_oxygens_on_Hf": 0.73}, "Nb": {"effective_coordination_number": 4.6, "oxygen_bond_angstrom": 1.911, "share_of_its_oxygens_on_Si": 0.33, "share_of_its_oxygens_on_Hf": 0.38}}, "Si_O_Si_bridges": 42, "oxygens_on_one_Si": 11, "O_O_bonds": 0}, "structure_from_the_learned_potentials": {"cell_angstrom": [10.5, 10.5, 29.0], "elements": "Si Si Si O O O O O Si O O O O O O O O O Si O Si O O O Si O O O O O Si O Si O O Si Si O Si Si Si O O O Si O O O Si O O Si O Si Si O O O O O O O O Si O O O Si Si O Si Si Hf O O Hf Hf O Hf O O O O O O Hf O Hf O Hf Hf O O Hf Hf O O O O Hf O O Hf O O O O Hf Hf Hf O Hf O O O O O Hf O O O O O Hf O Hf Hf O Hf O O O Hf O Hf O O O O O Hf O O O Mg O Nb Nb O Nb Nb O O O Nb O O O Nb O O O O O O Mg O O O", "tags": "1010001100100101101101001010101101011000111101100110110100011001010110001221222122211212222212121222111211211122111121211121212211112222212111211111111111111111111111111", "positions_angstrom": [[4.834, 9.501, 13.228], [5.356, 6.507, 5.663], [5.575, 1.51, 8.982], [4.18, 5.397, 5.502], [1.628, 4.806, 5.431], [1.114, 8.47, 7.597], [4.869, 2.287, 10.204], [3.354, 3.272, 12.123], [8.049, 5.33, 5.875], [6.78, 2.412, 8.328], [3.56, 10.346, 13.771], [6.089, 2.103, 5.811], [2.906, 4.525, 7.727], [1.999, 3.775, 14.363], [0.042, 10.028, 5.799], [8.452, 3.397, 11.577], [2.207, 5.51, 12.383], [6.75, 5.894, 5.07], [2.945, 5.566, 8.95], [8.423, 0.016, 14.765], [1.043, 8.726, 6.005], [5.529, 8.037, 9.546], [2.514, 9.02, 5.446], [9.442, 9.755, 8.131], [0.887, 2.183, 9.031], [4.476, 9.098, 7.349], [1.422, 8.652, 14.197], [7.927, 3.803, 6.384], [1.556, 10.256, 12.159], [8.487, 1.21, 6.58], [9.445, 4.166, 10.609], [2.339, 2.425, 9.599], [0.017, 8.71, 8.755], [10.294, 5.213, 11.483], [3.513, 2.834, 5.79], [1.96, 10.046, 13.731], [8.68, 2.363, 12.833], [0.571, 7.324, 5.345], [4.574, 1.642, 6.163], [4.758, 7.742, 8.183], [3.612, 3.21, 10.54], [1.28, 0.792, 14.566], [6.062, 0.096, 9.561], [8.088, 3.554, 18.313], [0.358, 5.767, 5.784], [10.289, 2.93, 9.843], [0.599, 9.576, 9.971], [5.62, 6.753, 7.246], [9.351, 6.058, 8.31], [1.552, 5.646, 9.747], [8.821, 4.934, 9.34], [4.083, 9.208, 5.769], [3.892, 4.719, 9.983], [1.186, 6.021, 11.3], [9.804, 0.37, 7.003], [9.732, 7.37, 9.166], [4.896, 7.964, 5.044], [0.142, 5.61, 7.405], [4.504, 1.344, 7.767], [7.213, 9.016, 11.351], [6.929, 2.632, 16.47], [0.369, 1.413, 7.707], [4.37, 0.25, 5.345], [3.01, 4.446, 13.278], [9.456, 5.36, 5.048], [1.267, 7.601, 11.4], [3.315, 7.041, 8.35], [0.669, 9.08, 11.53], [5.865, 9.294, 10.525], [8.207, 6.273, 7.196], [3.06, 4.377, 6.103], [7.349, 2.369, 6.792], [4.674, 6.684, 15.36], [9.86, 5.205, 23.9], [6.363, 8.012, 23.955], [8.104, 10.119, 19.839], [1.113, 9.163, 23.524], [9.862, 10.455, 23.901], [8.111, 3.912, 23.529], [6.403, 3.788, 20.11], [1.112, 7.693, 22.134], [1.11, 5.169, 21.942], [2.86, 5.205, 23.895], [8.862, 4.933, 15.419], [6.596, 10.336, 16.378], [2.862, 1.329, 22.425], [1.079, 1.208, 18.5], [8.114, 9.162, 23.528], [6.359, 2.762, 23.956], [6.361, 1.326, 22.43], [1.111, 3.913, 23.523], [8.109, 2.442, 22.142], [6.355, 9.03, 20.078], [2.862, 6.579, 22.425], [8.116, 4.963, 19.845], [4.62, 10.418, 21.943], [9.897, 9.054, 19.903], [2.863, 8.015, 23.951], [4.617, 5.169, 21.944], [4.612, 3.913, 23.526], [10.054, 3.79, 19.752], [4.672, 6.183, 18.374], [1.177, 10.2, 19.804], [8.112, 7.692, 22.139], [1.178, 8.73, 18.138], [4.593, 0.872, 18.117], [8.111, 5.166, 21.945], [2.937, 7.497, 18.501], [9.923, 7.637, 18.432], [6.366, 2.33, 18.635], [4.614, 7.693, 22.137], [9.859, 1.327, 22.428], [2.835, 9.003, 20.016], [8.151, 0.99, 18.37], [2.54, 2.179, 16.54], [4.682, 3.351, 18.357], [8.111, 10.417, 21.946], [6.285, 7.573, 18.587], [6.361, 5.203, 23.902], [9.798, 1.039, 20.342], [6.21, 10.351, 13.486], [9.692, 8.194, 16.414], [1.11, 10.418, 21.941], [9.803, 2.16, 18.569], [9.865, 8.014, 23.951], [4.561, 10.122, 19.837], [4.615, 9.163, 23.526], [1.109, 2.442, 22.134], [1.102, 5.084, 19.875], [6.296, 1.052, 20.241], [6.503, 6.33, 20.257], [9.749, 6.354, 20.236], [6.363, 6.576, 22.429], [4.612, 2.444, 22.136], [9.861, 6.578, 22.427], [6.362, 10.453, 23.904], [2.863, 10.456, 23.894], [6.031, 5.269, 15.948], [2.86, 2.765, 23.949], [1.026, 6.237, 18.262], [4.548, 4.782, 19.778], [2.952, 1.014, 20.305], [9.862, 2.764, 23.953], [2.833, 9.836, 16.321], [1.393, 8.386, 16.067], [2.864, 6.334, 20.265], [0.809, 2.507, 15.071], [6.73, 1.278, 15.133], [8.035, 8.698, 18.226], [8.155, 9.61, 12.932], [7.619, 4.621, 16.56], [8.03, 6.061, 18.067], [4.141, 5.227, 14.064], [9.748, 8.904, 12.245], [3.763, 0.832, 16.367], [4.609, 8.69, 18.326], [4.658, 9.422, 11.593], [4.902, 1.61, 15.024], [7.912, 8.851, 15.96], [8.706, 0.863, 12.239], [2.64, 3.867, 19.735], [7.425, 2.504, 13.812], [4.873, 8.077, 13.964], [10.294, 2.665, 16.594], [10.044, 2.705, 13.654], [2.884, 2.271, 18.696], [6.414, 7.72, 16.412], [7.885, 8.161, 14.196], [3.048, 7.138, 16.422]]}, "structure_after_r2SCAN": {"cell_angstrom": [10.5, 10.5, 29.0], "elements": "Si Si Si O O O O O Si O O O O O O O O O Si O Si O O O Si O O O O O Si O Si O O Si Si O Si Si Si O O O Si O O O Si O O Si O Si Si O O O O O O O O Si O O O Si Si O Si Si Hf O O Hf Hf O Hf O O O O O O Hf O Hf O Hf Hf O O Hf Hf O O O O Hf O O Hf O O O O Hf Hf Hf O Hf O O O O O Hf O O O O O Hf O Hf Hf O Hf O O O Hf O Hf O O O O O Hf O O O Mg O Nb Nb O Nb Nb O O O Nb O O O Nb O O O O O O Mg O O O", "tags": "1010001100100101101101001010101101011000111101100110110100011001010110001221222122211212222212121222111211211122111121211121212211112222212111211111111111111111111111111", "positions_angstrom": [[4.835, 9.469, 13.213], [5.356, 6.507, 5.663], [5.576, 1.508, 8.987], [4.18, 5.397, 5.502], [1.628, 4.806, 5.431], [1.114, 8.47, 7.597], [4.885, 2.299, 10.204], [3.362, 3.266, 12.129], [8.049, 5.33, 5.875], [6.78, 2.412, 8.328], [3.563, 10.321, 13.744], [6.089, 2.103, 5.811], [2.906, 4.525, 7.727], [1.987, 3.792, 14.365], [0.042, 10.028, 5.799], [8.469, 3.361, 11.576], [2.201, 5.493, 12.372], [6.75, 5.894, 5.07], [2.946, 5.561, 8.958], [8.441, -0.047, 14.772], [1.043, 8.726, 6.005], [5.537, 8.03, 9.534], [2.514, 9.02, 5.446], [9.442, 9.755, 8.131], [0.899, 2.178, 9.04], [4.476, 9.098, 7.349], [1.423, 8.626, 14.162], [7.927, 3.803, 6.384], [1.546, 10.254, 12.155], [8.487, 1.21, 6.58], [9.441, 4.158, 10.612], [2.346, 2.435, 9.616], [0.017, 8.71, 8.755], [10.278, 5.228, 11.471], [3.513, 2.834, 5.79], [1.962, 10.031, 13.726], [8.708, 2.315, 12.828], [0.571, 7.324, 5.345], [4.574, 1.642, 6.163], [4.758, 7.742, 8.183], [3.624, 3.214, 10.55], [1.283, 0.766, 14.567], [6.051, 0.087, 9.549], [8.098, 3.512, 18.305], [0.358, 5.767, 5.784], [10.308, 2.945, 9.837], [0.598, 9.561, 9.974], [5.62, 6.753, 7.246], [9.351, 6.058, 8.31], [1.55, 5.63, 9.744], [8.824, 4.926, 9.332], [4.083, 9.208, 5.769], [3.906, 4.721, 9.978], [1.18, 6.018, 11.299], [9.804, 0.37, 7.003], [9.725, 7.373, 9.153], [4.896, 7.964, 5.044], [0.142, 5.61, 7.405], [4.504, 1.344, 7.767], [7.234, 9.0, 11.316], [6.915, 2.588, 16.463], [0.369, 1.413, 7.707], [4.37, 0.25, 5.345], [3.004, 4.439, 13.282], [9.456, 5.36, 5.048], [1.306, 7.597, 11.361], [3.315, 7.041, 8.35], [0.677, 9.061, 11.537], [5.878, 9.281, 10.519], [8.207, 6.273, 7.196], [3.06, 4.377, 6.103], [7.349, 2.369, 6.792], [4.691, 6.658, 15.361], [9.856, 5.155, 23.889], [6.359, 7.962, 23.944], [8.098, 10.081, 19.827], [1.109, 9.113, 23.513], [9.858, 10.405, 23.89], [8.106, 3.862, 23.518], [6.407, 3.746, 20.091], [1.108, 7.643, 22.122], [1.106, 5.119, 21.931], [2.856, 5.155, 23.884], [8.874, 4.86, 15.408], [6.575, 10.295, 16.355], [2.858, 1.279, 22.414], [1.084, 1.171, 18.488], [8.109, 9.112, 23.517], [6.354, 2.712, 23.945], [6.356, 1.276, 22.42], [1.107, 3.863, 23.512], [8.105, 2.391, 22.131], [6.358, 8.98, 20.07], [2.858, 6.529, 22.414], [8.121, 4.926, 19.832], [4.616, 10.368, 21.932], [9.891, 9.014, 19.888], [2.858, 7.965, 23.94], [4.613, 5.119, 21.933], [4.608, 3.863, 23.515], [10.065, 3.756, 19.73], [4.672, 6.136, 18.348], [1.171, 10.162, 19.794], [8.108, 7.642, 22.128], [1.177, 8.703, 18.114], [4.55, 0.829, 18.094], [8.107, 5.116, 21.934], [2.934, 7.463, 18.494], [9.934, 7.604, 18.428], [6.367, 2.3, 18.632], [4.61, 7.643, 22.126], [9.855, 1.277, 22.417], [2.825, 8.958, 20.005], [8.157, 0.948, 18.351], [2.522, 2.156, 16.504], [4.677, 3.304, 18.35], [8.107, 10.367, 21.935], [6.284, 7.53, 18.585], [6.357, 5.153, 23.891], [9.793, 0.999, 20.321], [6.219, 10.309, 13.468], [9.688, 8.161, 16.396], [1.106, 10.368, 21.93], [9.804, 2.123, 18.563], [9.86, 7.964, 23.94], [4.556, 10.076, 19.832], [4.611, 9.113, 23.515], [1.105, 2.392, 22.123], [1.108, 5.051, 19.868], [6.288, 1.004, 20.215], [6.497, 6.282, 20.239], [9.747, 6.317, 20.215], [6.359, 6.526, 22.418], [4.608, 2.393, 22.125], [9.857, 6.528, 22.416], [6.358, 10.403, 23.893], [2.859, 10.405, 23.883], [6.045, 5.23, 15.921], [2.855, 2.715, 23.938], [1.027, 6.21, 18.25], [4.547, 4.748, 19.766], [2.953, 0.968, 20.291], [9.858, 2.714, 23.942], [2.82, 9.81, 16.287], [1.399, 8.344, 16.039], [2.867, 6.294, 20.249], [0.827, 2.489, 15.078], [6.725, 1.242, 15.127], [8.029, 8.668, 18.196], [8.16, 9.561, 12.93], [7.625, 4.575, 16.548], [8.02, 6.021, 18.045], [4.158, 5.214, 14.035], [9.755, 8.841, 12.231], [3.75, 0.804, 16.343], [4.609, 8.653, 18.321], [4.666, 9.391, 11.577], [4.899, 1.582, 15.001], [7.91, 8.815, 15.962], [8.714, 0.815, 12.233], [2.634, 3.832, 19.713], [7.451, 2.445, 13.81], [4.863, 8.047, 13.947], [10.286, 2.63, 16.574], [10.079, 2.657, 13.628], [2.882, 2.225, 18.698], [6.4, 7.689, 16.39], [7.874, 8.119, 14.177], [3.06, 7.116, 16.402]]}, "run_times": ["melt and quench of 2 cells with the learned potential PET-MAD, 64 runs (169 atoms): 3,470 to 7,090 s each on 4 vCPUs (AMD EPYC, Intel Xeon).", "r²SCAN relaxation, 128 runs (169 atoms): 114 to 1,054 s each on 16 vCPUs (AMD EPYC, Intel Xeon).", "HSE06 single point, 4 runs (169 atoms): 475 to 845 s each on 16 vCPUs (AMD EPYC, Intel Xeon)."]}